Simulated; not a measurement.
{"formula": "Ce3Ir2B2N3", "space_group": "I4/mmm", "property": "electric field gradients and quadrupole couplings", "method": {"name": "r²SCAN", "program": "dft", "known_error": "These runs use the DFT code's usual PAW data, as the ground state did."}, "notes": ["The gradients are for atoms at rest. Vzz is the tensor's principal value of largest size. A coupling is the size of eQVzz/h, for the isotope's tabulated quadrupole moment Q (Stone, IAEA, INDC(NDS)-0833, 2021). A site's number counts its element's sites in the structure's order.", "Spin–orbit coupling is left out, which can move the gradients at and beside Ce and Ir. In our tests it moved some heavy elements' by next to nothing, and Bi's in Bi₂Se₃ by over half.", "The gradients are those of the magnetic state, whose order, uneven filling of the orbitals or slight distortion can give a site a gradient or an asymmetry that the structure's symmetry forbids. Where it makes a site's atoms differ, the largest is given. An NQR line leaves out the hyperfine field of that order, which would split it.", "The remaining notes are on the crystal's structure and ground state.", "r²SCAN leaves the 4f electron of trivalent Ce at the Fermi level, which can make an insulator a metal. A partly filled 4f shell has several states in r²SCAN, and a calculation can end in one that is up to 0.1 eV per atom above the lowest.", "r²SCAN can give a metal moments that are too large, or that the real one lacks, and can choose the wrong order."], "caution": "Some of these results are doubtful; see the notes after them.", "structure": {"cell": {"a": 3.789, "c": 20.003}, "sites": [["Ce", "2a", 0, 0, 0], ["Ce", "4e", 0, 0, 0.3752], ["Ir", "4d", 0, 0.5, 0.25], ["B", "4e", 0, 0, 0.1943], ["N", "2b", 0, 0, 0.5], ["N", "4e", 0, 0, 0.1192]], "relaxed_in": "r²SCAN", "starting_structure": "a calculated one, made by putting other elements into a structure from the Materials Project or the Crystallography Open Database and relaxing it with the learned potential PET-OMat"}, "values": {"sites": {"Ce1": {"Vzz_1e21_V_per_m2": null}, "Ce2": {"Vzz_1e21_V_per_m2": null}, "Ir": {"Vzz_1e21_V_per_m2": 52.2, "asymmetry": 0.0, "Vzz_axis": "along c", "isotope": "191Ir", "quadrupole_coupling_size_MHz": 1029, "highest_NQR_line_MHz": 515}, "B": {"Vzz_1e21_V_per_m2": -0.9, "asymmetry": 0.0, "isotope": "11B", "quadrupole_coupling_size_MHz": 0.881, "highest_NQR_line_MHz": 0.441}, "N1": {"Vzz_1e21_V_per_m2": -1.55, "asymmetry": 0.0, "isotope": "14N", "quadrupole_coupling_size_MHz": 0.766, "highest_NQR_line_MHz": 0.575}, "N2": {"Vzz_1e21_V_per_m2": -0.96, "asymmetry": 0.0, "isotope": "14N", "quadrupole_coupling_size_MHz": 0.474, "highest_NQR_line_MHz": 0.355}}}, "ground_state": {"method": "r²SCAN", "program": "dft", "energy_above_hull_meV_per_atom": 11, "magnetic_order": "ferromagnetic"}, "notes_on_the_results": {"notes": ["In 10²¹ V/m², Vzz comes out as −16.5 (asymmetry 0.00) at Ce1 and −13.8 (asymmetry 0.00) at Ce2. That isn't given as a value, since the f shell may be partly filled, and this calculation can't be relied on for which of its orbitals are filled.", "The gradient at Ir is less sure than the known error says.", "At B, N1 and N2, a coarser mesh of k-points may change the gradient by up to a quarter, or by 0.04 × 10²¹ V/m² where it is small."]}, "run_times": {"this_property": ["r²SCAN single point with electric field gradients (10 atoms, 2,700 k-points, spin-polarised): 6.1 min on 4 vCPUs (Intel Xeon).", "r²SCAN single point with electric field gradients on a coarser k-mesh as a check (10 atoms, 1,600 k-points, spin-polarised): 3.2 min on 4 vCPUs (Intel Xeon).", "Together these used 37 vCPU-minutes."]}}